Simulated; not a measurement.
{"material": "amorphous Al₀.₉Pr₀.₁O₁.₅ on GaN", "family": "amorphous insulators on GaN and silicon carbide", "design": {"channel": "GaN", "host": "Al", "guest": "Pr", "share": 0.1, "nitrogen": 0}, "what": "one cell of amorphous Al₀.₉Pr₀.₁O₁.₅", "formula": "Al43Pr5O72", "method": "Quenched from the melt with the learned potential PET-MAD, which also gave the vibrations, and relaxed with its cell in r²SCAN (our DFT code). The gap with vibrations is from one snapshot, so its difference from the gap at rest is noisy. A gap is at Γ. It passes over one filled level for every 20 anions, and up to as many empty ones that are spread over fewer than ten atoms. Our DFT code is version 0.2.0, and VASP is version 6.6.1, in our patched build r10. PET-MAD gives forces in two ways, as the gradient of its energy and by a quicker direct prediction, which needn't agree with it. This cell was quenched with the gradient, and the glasses in the method's own check against measurements with the direct forces. The optical permittivity is from r²SCAN in VASP.", "check_against_measurements": {"summary": "Barriers for holes were compared with 18 photoemission values from three groups, mostly of simple oxides on GaN. A change of insulator within one group's values was 0.63 eV off, against 1.03 eV for predicting no change, but among the metal oxides alone it was hardly better than predicting no change. Barriers for electrons failed the same check (1.6 eV off, no better than no change), and oxynitrides, the interface's own dipole and the other properties are unchecked.", "properties": {"barrier for holes": {"bar": "missed, with an error in a change of 0.63 eV, where 0.5 was allowed and predicting no change gives 1.03", "least_change_taken_as_resolved": "0.65 eV"}}, "failed": {"barrier for electrons": "an error in a change of 1.63 eV, against a bar of 0.50 and 1.60 for predicting no change"}}, "known_limit": "Against 12 measured cases on GaN and SiC, ten of this method's conduction edges were within about 0.8 eV, as often high as low. MgO's was about 3 eV too low, and that of an oxide of Al and Ti 1.5 eV too high. So a change in the barrier for electrons between insulators was no better than predicting none. Where our DFT code holds a lanthanide's 4f shell in the core, it uses pslibrary's PAW files with an added f projector. That projector was set by agreement with VASP, so a repeat in VASP isn't wholly independent.", "caveats": ["The learned potential treated Pr as La. DFT has Pr with its 4f shell in the core, so the edges leave out any 4f levels.", "By our own rule, a cell is partly crystallised if its cations' strongest Bragg peak is over half a perfect crystal's. Glassy ones have 0.15 to 0.4 of it, and some lie between.", "The hybrid's gaps of these glasses can miss those of real films by about 2 eV either way. Silica's is 9.9 eV against a measured 8.9 (Afanas'ev and Stesmans, 2000), and MgO's barriers on GaN are 2.3 eV for holes and 0.1 for electrons, against a measured 1.2 and 2.8 (Supardan and colleagues, 2019)."], "quench_ps": 14.1, "partly_crystallised": false, "density_g_cm3": 3.305, "optical_permittivity_zz": 2.75, "gap_ev": {"r2scan": 4.234, "hse06": 5.304, "dielectric_dependent_pbe0": 7.156, "dielectric_dependent_pbe0_with_vibrations": 6.651}, "cations": {"Al": {"anions_around": 4.372, "median_bond_angstrom": 1.793}, "Pr": {"anions_around": 7.2, "median_bond_angstrom": 2.491}}, "largest_force_left_ev_angstrom": 0.055, "structure_from_learned_potential": {"lattice_angstrom": [[11.519, 0.0, 0.0], [0.0, 11.519, 0.0], [0.0, 0.0, 11.519]], "sites_fractional": [["O", 0.3871, 0.6739, 0.3856], ["O", 0.724, 0.5887, 0.5854], ["O", 0.7835, 0.4046, 0.8344], ["O", 0.5668, 0.537, 0.7644], ["Al", 0.6099, 0.6459, 0.6674], ["O", 0.1384, 0.3074, 0.639], ["Al", 0.577, 0.8801, 0.8217], ["O", 0.4559, 0.2931, 0.266], ["Al", 0.3486, 0.0338, 0.0833], ["O", 0.3635, 0.8415, 0.5469], ["O", 0.8313, 0.892, 0.6289], ["O", 0.2269, 0.2625, 0.8646], ["Al", 0.9013, 0.7697, 0.6843], ["O", 0.8524, 0.0977, 0.7393], ["Al", 0.7119, 0.1398, 0.78], ["O", 0.3387, 0.1204, 0.687], ["Al", 0.2497, 0.6323, 0.3203], ["Al", 0.3864, 0.1534, 0.3504], ["Al", 0.6821, 0.9222, 0.6281], ["Al", 0.4517, 0.8815, 0.1972], ["Al", 0.287, 0.8859, 0.417], ["O", 0.94, 0.4531, 0.6517], ["Al", 0.769, 0.3117, 0.9577], ["Al", 0.8375, 0.3602, 0.21], ["O", 0.9436, 0.5576, 0.9585], ["Al", 0.3369, 0.3101, 0.1723], ["Al", 0.555, 0.4075, 0.2791], ["O", 0.855, 0.5291, 0.4333], ["Al", 0.0066, 0.3441, 0.5726], ["O", 0.8694, 0.3277, 0.0654], ["O", 0.2844, 0.0378, 0.3932], ["Al", 0.6334, 0.4895, 0.0836], ["O", 0.7903, 0.8224, 0.1503], ["O", 0.055, 0.0546, 0.9147], ["O", 0.3076, 0.2549, 0.4459], ["O", 0.943, 0.2108, 0.5364], ["Al", 0.1018, 0.8904, 0.6621], ["Al", 0.1562, 0.3683, 0.7742], ["O", 0.437, 0.8834, 0.3449], ["O", 0.6366, 0.7883, 0.716], ["O", 0.2551, 0.5936, 0.1708], ["O", 0.2041, 0.8033, 0.308], ["Al", 0.9499, 0.9989, 0.8128], ["Al", 0.1635, 0.1522, 0.9477], ["O", 0.592, 0.8874, 0.5089], ["O", 0.57, 0.4737, 0.4137], ["O", 0.0831, 0.1719, 0.3426], ["O", 0.9469, 0.8199, 0.333], ["O", 0.1201, 0.2298, 0.0687], ["O", 0.0024, 0.8425, 0.7715], ["O", 0.4308, 0.9003, 0.7959], ["Al", 0.8724, 0.9436, 0.2983], ["Al", 0.3779, 0.555, 0.0945], ["O", 0.0322, 0.3953, 0.8504], ["O", 0.9516, 0.4633, 0.2262], ["O", 0.6363, 0.0058, 0.7601], ["O", 0.5188, 0.1235, 0.4198], ["O", 0.4099, 0.4518, 0.5974], ["O", 0.5194, 0.6559, 0.546], ["Pr", 0.173, 0.1218, 0.5405], ["Al", 0.4842, 0.7814, 0.4595], ["Al", 0.8758, 0.5739, 0.5873], ["Pr", 0.8737, 0.734, 0.9918], ["O", 0.1358, 0.8596, 0.5146], ["Al", 0.3275, 0.0146, 0.794], ["O", 0.3143, 0.152, 0.1846], ["Al", 0.34, 0.3611, 0.8965], ["O", 0.7283, 0.1671, 0.9314], ["O", 0.2965, 0.493, 0.3946], ["O", 0.9039, 0.032, 0.4228], ["O", 0.0946, 0.6243, 0.3724], ["O", 0.0524, 0.8314, 0.0746], ["O", 0.8675, 0.6364, 0.7503], ["O", 0.2699, 0.4685, 0.8092], ["Pr", 0.0633, 0.4355, 0.0574], ["O", 0.5584, 0.781, 0.1696], ["Al", 0.404, 0.521, 0.736], ["Al", 0.9904, 0.5115, 0.3626], ["Al", 0.2147, 0.3677, 0.3912], ["Al", 0.1681, 0.8661, 0.1695], ["O", 0.2048, 0.336, 0.241], ["O", 0.6282, 0.3817, 0.9776], ["O", 0.502, 0.5022, 0.1695], ["Al", 0.6276, 0.017, 0.4303], ["Al", 0.4283, 0.5452, 0.4726], ["O", 0.6891, 0.6203, 0.0389], ["Al", 0.1483, 0.1658, 0.2062], ["O", 0.2321, 0.905, 0.7347], ["Al", 0.9367, 0.1761, 0.3834], ["O", 0.9002, 0.0255, 0.1682], ["O", 0.6242, 0.8411, 0.9559], ["O", 0.9639, 0.7025, 0.5591], ["Al", 0.0424, 0.7623, 0.4298], ["Al", 0.9992, 0.9789, 0.0545], ["O", 0.0671, 0.399, 0.4394], ["Al", 0.572, 0.7173, 0.0293], ["O", 0.2985, 0.0654, 0.9417], ["O", 0.8759, 0.9456, 0.9451], ["Pr", 0.7154, 0.0082, 0.0707], ["O", 0.7165, 0.0627, 0.5505], ["O", 0.6701, 0.6934, 0.3592], ["Pr", 0.4701, 0.2536, 0.6098], ["O", 0.4458, 0.6429, 0.9956], ["Al", 0.6875, 0.7952, 0.2559], ["O", 0.705, 0.9491, 0.3085], ["O", 0.3695, 0.6671, 0.7283], ["O", 0.4951, 0.0127, 0.1232], ["Al", 0.697, 0.5697, 0.4351], ["O", 0.6941, 0.4178, 0.2099], ["Al", 0.3504, 0.8071, 0.6947], ["Al", 0.9119, 0.4912, 0.8162], ["O", 0.4609, 0.3585, 0.812], ["O", 0.316, 0.8875, 0.1228], ["O", 0.1331, 0.0197, 0.1469], ["Al", 0.6182, 0.397, 0.8157], ["O", 0.3403, 0.3982, 0.0449], ["O", 0.0298, 0.0247, 0.6568], ["O", 0.8359, 0.2515, 0.3084], ["O", 0.6385, 0.2633, 0.7264], ["Al", 0.8768, 0.0582, 0.5825]]}, "structure_after_r2scan": {"lattice_angstrom": [[11.473, -0.11, -0.071], [-0.11, 11.543, -0.034], [-0.071, -0.034, 11.446]], "sites_fractional": [["O", 0.3924, 0.6721, 0.3786], ["O", 0.7262, 0.5918, 0.5856], ["O", 0.786, 0.4053, 0.8348], ["O", 0.5687, 0.5361, 0.7645], ["Al", 0.6118, 0.6456, 0.6677], ["O", 0.1379, 0.3063, 0.6377], ["Al", 0.5776, 0.8802, 0.8217], ["O", 0.4579, 0.2923, 0.2672], ["Al", 0.3494, 0.0341, 0.082], ["O", 0.3613, 0.8365, 0.5461], ["O", 0.8316, 0.8921, 0.63], ["O", 0.2266, 0.2602, 0.8609], ["Al", 0.8992, 0.77, 0.6857], ["O", 0.8542, 0.0994, 0.7392], ["Al", 0.7137, 0.1409, 0.7779], ["O", 0.3335, 0.1163, 0.6827], ["Al", 0.2503, 0.632, 0.3194], ["Al", 0.3861, 0.1548, 0.3527], ["Al", 0.6829, 0.9226, 0.6285], ["Al", 0.4499, 0.8827, 0.1972], ["Al", 0.2868, 0.8887, 0.4177], ["O", 0.9428, 0.4535, 0.6522], ["Al", 0.7713, 0.3121, 0.9578], ["Al", 0.8393, 0.3625, 0.2109], ["O", 0.9489, 0.5613, 0.9623], ["Al", 0.3377, 0.3088, 0.1724], ["Al", 0.5578, 0.408, 0.2789], ["O", 0.8564, 0.5295, 0.4344], ["Al", 0.0056, 0.3435, 0.5717], ["O", 0.8729, 0.329, 0.0666], ["O", 0.2834, 0.0391, 0.3925], ["Al", 0.6344, 0.4904, 0.0828], ["O", 0.7909, 0.8275, 0.1585], ["O", 0.0539, 0.0525, 0.9158], ["O", 0.3074, 0.2558, 0.4467], ["O", 0.9432, 0.2083, 0.5339], ["Al", 0.1001, 0.8906, 0.6626], ["Al", 0.1556, 0.3676, 0.774], ["O", 0.4367, 0.8861, 0.3458], ["O", 0.6388, 0.7877, 0.7183], ["O", 0.2514, 0.5868, 0.169], ["O", 0.2052, 0.8025, 0.3076], ["Al", 0.9479, 0.9979, 0.8116], ["Al", 0.1637, 0.1519, 0.9461], ["O", 0.5905, 0.8872, 0.5097], ["O", 0.5718, 0.4756, 0.4138], ["O", 0.0805, 0.1725, 0.3406], ["O", 0.9506, 0.8204, 0.3313], ["O", 0.1201, 0.2299, 0.0665], ["O", 0.0011, 0.8446, 0.7736], ["O", 0.4316, 0.9017, 0.7947], ["Al", 0.8699, 0.9377, 0.2922], ["Al", 0.3766, 0.5526, 0.0942], ["O", 0.0351, 0.3967, 0.8539], ["O", 0.9547, 0.4661, 0.2274], ["O", 0.6383, 0.0052, 0.7605], ["O", 0.5175, 0.1258, 0.426], ["O", 0.4108, 0.4512, 0.5961], ["O", 0.5186, 0.6565, 0.5472], ["Pr", 0.1665, 0.1213, 0.5352], ["Al", 0.4824, 0.7806, 0.4596], ["Al", 0.8783, 0.5741, 0.5901], ["Pr", 0.8723, 0.7353, 0.9963], ["O", 0.1362, 0.8665, 0.5137], ["Al", 0.3265, 0.0127, 0.792], ["O", 0.3145, 0.1513, 0.1833], ["Al", 0.342, 0.3579, 0.8946], ["O", 0.7286, 0.1672, 0.9316], ["O", 0.2947, 0.4941, 0.3957], ["O", 0.902, 0.0289, 0.4199], ["O", 0.0973, 0.6262, 0.3774], ["O", 0.0466, 0.8314, 0.0755], ["O", 0.8708, 0.6359, 0.7526], ["O", 0.2733, 0.4661, 0.809], ["Pr", 0.0683, 0.4354, 0.0613], ["O", 0.5536, 0.7804, 0.1695], ["Al", 0.4048, 0.5215, 0.7348], ["Al", 0.9925, 0.5128, 0.3657], ["Al", 0.2142, 0.3669, 0.3926], ["Al", 0.1647, 0.8673, 0.1707], ["O", 0.2062, 0.3334, 0.2413], ["O", 0.6306, 0.3812, 0.9773], ["O", 0.5025, 0.5003, 0.1683], ["Al", 0.624, 0.0175, 0.431], ["Al", 0.4299, 0.5447, 0.4707], ["O", 0.688, 0.6236, 0.0399], ["Al", 0.1473, 0.166, 0.2048], ["O", 0.2311, 0.8993, 0.7369], ["Al", 0.9331, 0.1726, 0.379], ["O", 0.8991, 0.0288, 0.1672], ["O", 0.6235, 0.8421, 0.9581], ["O", 0.9658, 0.7054, 0.5613], ["Al", 0.0444, 0.7643, 0.4302], ["Al", 0.9966, 0.9796, 0.054], ["O", 0.0669, 0.3987, 0.4392], ["Al", 0.5695, 0.7174, 0.0289], ["O", 0.2988, 0.0658, 0.9398], ["O", 0.8719, 0.9433, 0.9437], ["Pr", 0.7137, 0.0094, 0.0699], ["O", 0.7177, 0.0618, 0.5506], ["O", 0.6725, 0.6948, 0.3602], ["Pr", 0.4652, 0.254, 0.6102], ["O", 0.4439, 0.6393, 0.9936], ["Al", 0.6823, 0.7973, 0.2575], ["O", 0.6989, 0.9515, 0.3073], ["O", 0.3691, 0.666, 0.7297], ["O", 0.4965, 0.0122, 0.1213], ["Al", 0.7, 0.5714, 0.4344], ["O", 0.6966, 0.4213, 0.2098], ["Al", 0.3489, 0.8048, 0.6952], ["Al", 0.9162, 0.493, 0.8205], ["O", 0.4627, 0.3538, 0.8107], ["O", 0.3128, 0.889, 0.1223], ["O", 0.1306, 0.0192, 0.148], ["Al", 0.62, 0.3959, 0.8139], ["O", 0.339, 0.3954, 0.044], ["O", 0.0303, 0.0246, 0.6571], ["O", 0.8333, 0.2531, 0.3085], ["O", 0.6398, 0.2625, 0.7241], ["Al", 0.8772, 0.0578, 0.581]]}, "run_times": ["r²SCAN and HSE06 on the channel's crystal in our DFT code (4 atoms): 11 s on 16 vCPUs (Intel Xeon).", "melt and quench of the insulator on the channel with PET-MAD, 10 runs (302 atoms): 837 to 2,326 s each on 16 vCPUs (AMD EPYC, Intel Xeon).", "r²SCAN relaxation of the stack in our DFT code, 10 runs (392 atoms): 402 to 1,560 s each on 16 vCPUs (AMD EPYC, Intel Xeon).", "melt, quench and vibrations of the glass with PET-MAD, on its energy's gradient, 6 runs (120 atoms): 4,096 to 5,014 s each on 4 vCPUs (AMD EPYC).", "r²SCAN relaxation of the glass in our DFT code, 6 runs (120 atoms): 87 to 189 s each on 16 vCPUs (AMD EPYC, Intel Xeon).", "levels of the glass in our DFT code, once with HSE06 and twice with dielectric-dependent PBE0, 6 runs (120 atoms): 158 to 333 s each on 16 vCPUs (AMD EPYC, Intel Xeon)."]}